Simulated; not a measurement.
{"formula": "TbH3", "space_group": "P-3c1", "property": "relaxed structure and formation energy", "method": {"name": "r²SCAN", "program": "our DFT code", "known_error": "On compounds of trivalent lanthanides with 4f in the core in our tests, it missed measured volumes by 1.5% and five formation enthalpies by 0.1 eV per atom on average. Its competing phases and elements may have used one too. Put on one zero, their energies agreed within 0.13 meV per atom in nine of ten, but about one magnetic run in fifty ended in another state."}, "notes": ["A learned potential took the relaxation's first steps, and DFT finished it. No distortion of lower symmetry was looked for, except any that an order of spins or orbitals brings, so the crystal may be unstable against one.", "The hull is built from a list of measured and predicted phases of these elements, in the same method. Most of those were relaxed by a learned potential and then loosely by DFT, which in a few left the potential's cell as it was.", "The formation energy leaves out zero-point energy, which matters with so much hydrogen.", "A label such as H1 counts that element's sites, in the structure's order.", "Tb is calculated as trivalent, with its 4f electrons held in the core, so their moment and levels are left out. Its PAW file is pslibrary's, regenerated with an added f projector that was set by agreement with VASP."], "caution": "Some of these results are doubtful; see the notes after them.", "structure": {"cell": {"a": 6.362, "c": 6.635}, "sites": [["Tb", "6f", 0.3372, 0, 0.25], ["H", "2a", 0, 0, 0.25], ["H", "4d", "1/3", "2/3", 0.1869], ["H", "12g", 0.0309, 0.352, 0.9087]], "relaxed_in": "r²SCAN", "before_relaxation": {"source": "a calculated one from the Materials Project", "space_group": "P-3c1", "cell": {"a": 6.358, "c": 6.631}, "sites": [["Tb", "6f", 0.3372, 0, 0.25], ["H", "2a", 0, 0, 0.25], ["H", "4d", "1/3", "2/3", 0.1869], ["H", "12g", 0.0309, 0.3514, 0.9091]]}}, "values": {"formation_energy_eV_per_atom": -0.717, "energy_above_hull_meV_per_atom": 0, "band_gap_eV": 0.0, "states_at_fermi_level_per_eV_per_atom": 0.004, "unenhanced_sommerfeld_coefficient_mJ_per_K2_per_mol_of_atoms": 0.009, "density_g_per_cm3": 6.94, "volume_Å3_per_atom": 9.69, "magnetic_order_without_4f_moments": "none", "dimensions_of_bonding": 3, "is_polar": false, "nearest_neighbours_Å": {"H–H": 2.13, "Tb–H": 2.15}, "neighbours": {"Tb": "11 H at 2.15 to 2.52 Å and 6 Tb (4 at 3.65 and 2 at 3.72 Å)", "H1": "3 Tb at 2.15 Å", "H2": "3 Tb at 2.15 Å", "H3": "1 H at 2.13 Å and 4 Tb at 2.26 to 2.52 Å"}, "lowest_mixture_of_other_formulas": [{"formula": "Tb4H11", "space_group": "I4/mmm", "share_of_atoms": 0.938, "formation_energy_eV_per_atom": -0.689, "structure_is_by_analogy": true}, {"formula": "H2", "share_of_atoms": 0.062}], "energy_above_that_mixture_meV_per_atom": -71}, "measured": ["Measured on TbH3 (hexagonal, P-3c1): density 6.81 g/cm³."], "notes_on_the_results": {"notes": ["The states at the Fermi level are averaged over about 0.1 eV. The mesh of k-points doesn't resolve so few, so they and the Sommerfeld coefficient are only rough.", "The formation energy is relative to hcp Tb (with weak ferromagnetic 5d moments in r²SCAN; another order or stacking of that metal may lie slightly lower) and H₂ molecules.", "Another structure of this formula, one built by analogy with a form of YH₃, in space group P6_3cm, lies 1 meV per atom below the crystal, which counts as a tie, and has nearly the same volume.", "The relaxed crystal is itself among the listed phases, one from the Materials Project, and the Materials Project or the COD lists a sample in its space group.", "Formation energies here have false steps from one lanthanide to the next. The energy above the hull mostly cancels these steps. These calculations overstate the lanthanides' contraction. In our r²SCAN tests against measured cells, insulators' volumes were typically 2% too large with Pr or Nd and 1 to 2% too small with Dy to Tm, against 0.5% too large with Y, La or Lu.", "No moments survive from a start with parallel spins.", "Any gap is under 0.05 eV, as the valence and conduction bands touch or nearly do. They are at most 0.01 eV apart.", "Its bands, in r²SCAN, touch or overlap only slightly, and that functional can close a real gap."]}, "run_times": {"relaxation_and_ground_state": ["The learned potential PET-OMat, first guess at the structure, which DFT may not use (24 atoms): 9 s on 4 vCPUs (Intel Xeon).", "Our DFT code, r²SCAN single point, 2 runs (24 atoms): 5 s (144 k-points, light settings) and 10 s (4×4×4 k-mesh, spin-polarised) on 4 vCPUs (AMD EPYC).", "Our DFT code, r²SCAN single point, 2 runs (24 atoms): 5 s (144 k-points, spin-polarised, light settings) and 7 s (486 k-points) on 16 vCPUs (AMD EPYC).", "Our DFT code, r²SCAN relaxation (24 atoms, 180 k-points, 6 steps): 9 s on 16 vCPUs (AMD EPYC).", "Our DFT code, r²SCAN single point with band energies, 2 runs (24 atoms, 180 k-points): 7 s (bands at 120 k-points) and 12 s (bands at 394 k-points) on 16 vCPUs (AMD EPYC).", "Our DFT code, r²SCAN single point with band energies (24 atoms, 180 k-points, bands at 3 k-points): 12 s on 4 vCPUs (AMD EPYC).", "Together these used 13 vCPU-minutes."]}}